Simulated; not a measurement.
{"formula": "TiCl4·5H2O", "space_group": "C2/c", "property": "refractive index and optical absorption", "method": {"name": "r²SCAN+rVV10 by independent particles, moved to HSE06's gap, without excitons, local fields, phonons or spin–orbit coupling", "program": "dft", "known_error": "In our tests on three crystals of molecules or rare-gas atoms the refractive index was 6 to 9% too high, partly because their relaxed cells are denser than the measured ones."}, "notes": ["The onsets rest on HSE06's gap, which is too narrow in such crystals, and leave out excitons, which lower a real edge and so take back much of that error, or reverse it. In our two tests, that gap lay 0.3 and 0.4 eV above the measured edge of absorption.", "Coordinates of k are in the reciprocal axes of the conventional cell.", "The remaining notes are on the crystal's structure and ground state.", "In a crystal of molecules, the gap in r²SCAN+rVV10 was typically 35 to 45% narrower than by G₀W₀ in our tests."], "structure": {"cell": {"a": 12.034, "b": 9.665, "c": 8.453, "beta": 105.85}, "sites": [["Ti", "4e", 0, 0.2405, 0.25], ["O", "4e", 0, 0.6824, 0.25], ["O", "8f", 0.0834, 0.0819, 0.3884], ["O", "8f", 0.1428, 0.114, 0.711], ["H", "8f", 0.0307, 0.3782, 0.8432], ["H", "8f", 0.0961, 0.1955, 0.7236], ["H", "8f", 0.1118, 0.0829, 0.5109], ["H", "8f", 0.1151, 0.0049, 0.3351], ["H", "8f", 0.2225, 0.1454, 0.7514], ["Cl", "8f", 0.1114, 0.3958, 0.4305], ["Cl", "8f", 0.135, 0.2232, 0.0987]], "relaxed_in": "r²SCAN+rVV10", "starting_structure": "a guess, made by putting other elements into another crystal's structure, and relaxing or resizing it with learned potentials"}, "values": {"refractive_index_at_long_wavelengths": 1.76, "electronic_permittivity": 3.09, "refractive_index_at_589_nm": 1.82, "refractive_index_at_589_nm_by_polarisation": {"along b": 1.77, "at 51° from c": 1.8, "at 35° from a": 1.88}, "birefringence_at_long_wavelengths": 0.086, "birefringence_at_589_nm": 0.106, "abbe_number": 17, "onset_of_direct_absorption_at_1_per_μm_eV": 3.9, "onset_above_band_gap_eV": 0.09, "onset_of_direct_absorption_at_10_per_μm_eV": 4.02, "direct_absorption_at_589_nm_per_μm": 0, "efficiency_of_an_ideal_solar_cell_0.5_μm_thick_by_direct_absorption_percent": 0.1}, "ground_state": {"method": "r²SCAN+rVV10", "program": "dft", "energy_above_hull_meV_per_atom": 0, "magnetic_order": "none"}, "notes_on_the_results": {"notes": ["Every transition is moved up by 1.06 eV, which makes the least direct gap 3.82 eV, as in HSE06. That is also its band gap.", "The transition across r²SCAN+rVV10's least direct gap, at a point near k = (0, 0.12, 0), is weak: its Kane energy 2|p|²/m is 0.03 eV, as a mean over polarisations. No transition at that point up to 3.0 eV higher has a mean Kane energy of 1 eV.", "Some polarisation reaches 1 per μm at 3.84 eV, and at 3.96 eV all of them do, a spread of 0.12 eV. The first polarisation lies at 33° from a and the last at 33° from c, 74° apart.", "Up to 11 eV, the mean ε₂, smoothed by 0.1 eV, has peaks of 4.7 at 4.5 eV, 2.1 at 6.5 eV and 2.8 at 8.1 eV."]}, "run_times": {"this_property": ["HSE06 single point with band energies (40 atoms, 3×3×3 k-mesh, bands at 7 k-points): 20 s on 16 vCPUs (AMD EPYC).", "r²SCAN+rVV10 single point with independent-particle optics (40 atoms, 45 k-points, 198 bands, k·p interpolation between the k-points): 19 s on 16 vCPUs (AMD EPYC).", "r²SCAN+rVV10 single point with independent-particle optics (40 atoms, 45 k-points, 1 k-point for the optics, 69 empty bands): 12 s on 16 vCPUs (AMD EPYC).", "Together these used 14 vCPU-minutes."]}}